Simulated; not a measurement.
{"formula": "LaCuOSe", "space_group": "P4/nmm", "property": "a U for most anions' p and metals' d shells, and the gap", "method": {"name": "ACBN0, starting from the crystal as relaxed in r²SCAN", "program": "Octopus 16.4; Quantum ESPRESSO 7.5", "run_in": "PBEsol+U by ACBN0", "as_run": ["Octopus calculated a U, less its J, for each shell below, from its own orbitals and occupations by ACBN0, self-consistently in PBEsol, without spin or spin–orbit coupling and with no atom moved."], "by_quantity": ["band gap: PBEsol with ACBN0's U's"], "in_general": "ACBN0 gives most anions' p shells and most metals' filled or filling d shells a U, from their Hartree–Fock energy, self-consistently in PBEsol without spin–orbit coupling. Its orbitals aren't orthogonalised, which can change gaps by 1 eV. A magnet starts from its ground state's order, and its orbitals' states aren't searched. On 67 crystals, four magnetic, our tests missed measured gaps by 0.5 eV on average, and by up to 2.4. Octopus calculates the U's and the bands, and Quantum ESPRESSO checks the gap with the same U's. Our own scripts read the gaps from them."}, "notes": ["Octopus calculated a U, less its J, for each shell below, from its own orbitals and occupations by ACBN0, self-consistently in PBEsol, without spin or spin–orbit coupling and with no atom moved.", "The band edges were sought on the k-mesh, and at the ground state's own edges and nearest valleys."], "structure": {"origin_choice": 2, "cell": {"a": 4.057, "c": 8.815}, "sites": [["La", "2c", 0.25, 0.25, 0.3596], ["Cu", "2a", 0.75, 0.25, 0], ["O", "2b", 0.75, 0.25, 0.5], ["Se", "2c", 0.25, 0.25, 0.8331]], "relaxed_in": "r²SCAN", "starting_structure": "a measured one from the Crystallography Open Database"}, "values": {"band_gap_by_ACBN0_in_eV": 2.22, "mean_U_of_the_most_electronegative_anion's_p_shell_by_ACBN0_in_eV": 4.2}, "notes_on_the_results": {"notes": ["Hubbard U: Cu 3d 11.68, O 2p 4.17 and Se 4p 1.31 eV. No other shell gets one. A state counts towards a U by its share on that shell, so the U is smaller, often by half, where the shell's band mixes with another.", "Band gap: those U's give 2.22 eV (Quantum ESPRESSO, which checks it, gives 2.25 eV). It is direct. In plain PBEsol, on the same structure, the gap is 1.43 eV."]}, "run_times": {"this_calculation": ["Octopus, PBEsol ACBN0 self-consistent DFT+U ground state with a second run without U (8 atoms, 32 k-points, 24×24×52 real-space grid): 8.4 min on 16 vCPUs (AMD EPYC)."]}}